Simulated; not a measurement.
{"material": "amorphous Ta₆₃La₃₇ oxide", "family": "amorphous high-κ oxides", "design": {"base": "Ta", "second": "La", "second_percent": 37, "third": null, "third_percent": 0, "fourth": null, "fourth_percent": 0, "nitrogen": 0}, "nominal_atomic_percent": {"La": 11.82, "O": 68.05, "Ta": 20.13}, "method": "One cell of this glass, which learned potentials quenched from the melt and DFT then relaxed. One cell's values scatter about the glass's. Springs kept the hot anions from pairing. So fast a quench leaves more disorder than a real glass has, and the composition may really crystallise or unmix. VASP then calculated the cells in r²SCAN+rVV10 at one k-point, without spin. A cell counts as relaxed if no force is over 0.15 eV/Å. A learned potential proposes how the ions follow a strain or a field, and directions in which it slides are pinned. That can leave one cell's modulus a fifth too high. The moduli are Voigt's averages, an upper bound. Neighbours are counted within 1.32 times the cation's usual distance to its three nearest anions, and their means are over the cations. The mean bond length averages each kind of bond's median. The formation energy is from the elements' crystals and molecules, whose runs had their own cutoff and k-meshes, with no correction. The electrons' responses are plain r²SCAN's. The spectrum is of independent electrons on a finer mesh, with the empty bands raised by HSE06's shift. Tauc's line is fitted where α is 30,000 to 200,000 per cm, and no gap is given where it ends well below the cells' lowest transitions. The index is at 633 nm, from ε∞ in a finite field, with that spectrum's dispersion.", "check_against_measurements": {"summary": "Against measurements on dense films and bulk glasses of oxides and oxynitrides, this method's mean error, and its root-mean-square error in a change, were: density 1% low and 5% (45 cases); Young's modulus 18% low and 21% (29 cases); index 1% high and 3% (34 cases); dielectric constant κ 3% low and 37% (76 cases); Tauc gap 13% low and 23% (31 cases, and 1 with no value). Over amorphous materials of all sorts, they were 1% high and 2% for 50 bond lengths, and 1% high and 13% for 53 coordination numbers. No formation energy or thermal conductivity was compared.", "properties": {"density": {"bar": "met", "least_change_taken_as_resolved": "12%"}, "Young's modulus": {"bar": "missed, with an error in a change of 21% (23% among films), against a bar of 11% and 64% for predicting no change", "least_change_taken_as_resolved": "26%"}, "refractive index": {"bar": "missed, with an error in a change of 4.1% among films, against a bar of 3.5% and 19% for predicting no change", "least_change_taken_as_resolved": "7%"}, "dielectric constant κ": {"bar": "missed, with an error in a change of 37% (45% among films), against a bar of 15% and 90% for predicting no change", "least_change_taken_as_resolved": "57%"}, "Tauc gap": {"bar": "missed, with an error in a change of 23%, against a bar of 9% and 39% for predicting no change", "least_change_taken_as_resolved": "26%"}, "mean bond length": {"bar": "missed, with an error in a change of 2.7% among films, against a bar of 2% and 22% for predicting no change", "least_change_taken_as_resolved": "4%"}, "mean coordination number": {"bar": "missed, with an error in a change of 13% (15% among films), against a bar of 10% and 69% for predicting no change", "least_change_taken_as_resolved": "17%"}}}, "known_limit": "In the comparison with measurements, five of nine films with much La or Zr had a calculated κ of 1.6 to 1.8 times the measured one, though two of LaLuO₃ had a third too little. So a rise in κ that comes from adding either may not be real.", "atoms_in_the_cell": {"La": 12, "O": 68, "Ta": 20}, "density_g_per_cm3": 7.503, "youngs_modulus_gpa": 90.602, "mean_coordination": 6.375, "mean_bond_length_angstrom": 2.196, "formation_energy_ev_per_atom": -3.369, "static_dielectric_constant": 28.061, "refractive_index": 2.101, "tauc_gap_ev": 4.936, "bulk_modulus_gpa": 90.739, "shear_modulus_gpa": 33.969, "electronic_dielectric_constant": 4.257, "hse06_gap_between_levels_at_gamma_ev": 4.773, "failures": [], "structure_from_the_learned_potential": {"cubic_cell_side_angstrom": 11.286, "positions_angstrom": {"La": [[3.784, 9.103, 7.626], [7.429, 1.399, 4.322], [0.741, 10.464, 9.942], [10.22, 7.564, 6.522], [0.175, 10.505, 3.453], [9.324, 4.372, 2.494], [5.189, 5.528, 9.248], [7.066, 8.147, 4.643], [4.014, 10.229, 3.766], [6.013, 2.467, 0.524], [2.69, 4.952, 0.96], [0.169, 3.333, 9.679]], "O": [[2.507, 4.362, 8.675], [3.974, 9.6, 1.546], [1.914, 3.256, 2.627], [4.731, 6.2, 0.36], [6.277, 8.106, 8.677], [0.783, 5.51, 10.822], [3.218, 5.36, 5.82], [9.078, 1.488, 6.228], [2.734, 6.273, 3.152], [2.916, 2.132, 5.521], [8.124, 10.033, 10.02], [8.405, 8.752, 2.747], [2.282, 0.059, 0.309], [5.976, 11.154, 0.693], [9.757, 7.416, 0.061], [1.848, 10.453, 7.989], [1.878, 2.763, 11.166], [7.17, 6.352, 10.534], [10.567, 3.324, 4.379], [5.989, 0.173, 6.035], [4.456, 7.963, 5.05], [11.156, 9.751, 5.937], [10.583, 7.993, 3.965], [0.352, 6.365, 8.105], [9.691, 5.055, 9.601], [5.925, 5.804, 5.424], [0.036, 1.051, 1.789], [4.373, 1.216, 10.379], [8.479, 9.365, 6.268], [9.118, 4.105, 6.806], [0.025, 6.299, 2.326], [10.179, 3.222, 0.572], [9.296, 2.446, 8.799], [3.13, 6.89, 7.979], [9.413, 11.164, 4.337], [4.186, 3.826, 10.65], [8.793, 10.963, 1.471], [2.322, 0.654, 3.184], [8.035, 1.446, 10.971], [5.057, 1.387, 3.816], [1.79, 1.758, 8.633], [6.928, 8.423, 0.526], [10.37, 0.756, 10.513], [7.014, 0.933, 8.51], [7.806, 3.859, 4.23], [0.787, 8.23, 10.01], [6.733, 4.499, 1.459], [8.379, 6.406, 2.02], [7.107, 5.218, 7.769], [3.977, 0.905, 7.798], [6.425, 10.193, 3.299], [9.944, 10.989, 8.195], [9.26, 7.633, 8.82], [0.371, 1.157, 6.198], [8.326, 2.175, 2.214], [3.935, 9.62, 9.911], [6.95, 3.705, 9.929], [0.556, 3.912, 6.986], [5.671, 6.792, 2.941], [4.832, 3.186, 8.188], [1.87, 8.814, 3.71], [2.982, 10.649, 5.813], [3.853, 2.043, 1.662], [8.49, 6.38, 5.385], [4.364, 4.188, 3.674], [6.571, 2.879, 6.231], [10.99, 9.218, 1.56], [0.977, 6.563, 5.568]], "Ta": [[7.686, 8.079, 9.828], [3.572, 2.486, 3.762], [9.572, 1.471, 0.942], [10.536, 2.843, 6.095], [4.294, 6.123, 4.414], [5.759, 1.518, 7.258], [9.917, 7.77, 1.995], [3.484, 2.535, 9.34], [8.331, 4.102, 8.798], [2.178, 0.726, 6.828], [6.443, 6.291, 1.216], [7.249, 9.983, 1.611], [8.661, 0.478, 9.413], [1.914, 1.666, 1.501], [1.961, 5.537, 7.294], [4.119, 10.69, 0.083], [10.962, 6.78, 9.978], [9.679, 10.823, 6.209], [7.49, 4.785, 5.8], [1.09, 7.154, 3.79]]}}, "structure_relaxed_by_dft": {"cubic_cell_side_angstrom": 11.215, "positions_angstrom": {"La": [[3.778, 9.048, 7.715], [7.384, 1.347, 4.316], [0.626, 10.274, 10.171], [10.158, 7.474, 6.392], [0.221, 10.448, 3.434], [9.214, 4.365, 2.492], [5.093, 5.493, 9.153], [6.986, 8.105, 4.649], [4.035, 10.232, 3.885], [5.969, 2.466, 0.575], [2.611, 5.018, 0.907], [0.115, 3.29, 9.647]], "O": [[2.496, 4.353, 8.654], [4.026, 9.571, 1.668], [1.97, 3.296, 2.599], [4.69, 6.197, 0.328], [6.212, 8.113, 8.569], [0.709, 5.459, 10.729], [3.223, 5.309, 5.758], [8.995, 1.474, 6.2], [2.76, 6.253, 3.075], [2.942, 2.095, 5.576], [8.078, 9.979, 9.953], [8.381, 8.667, 2.711], [2.248, 0.025, 0.394], [5.994, 11.117, 0.715], [9.669, 7.544, 11.142], [1.769, 10.409, 8.143], [1.878, 2.741, 11.099], [7.123, 6.306, 10.39], [10.508, 3.292, 4.324], [5.828, 0.12, 5.984], [4.469, 7.929, 4.983], [11.125, 9.646, 5.903], [10.56, 7.986, 3.854], [0.327, 6.29, 7.991], [9.594, 5.041, 9.548], [5.901, 5.797, 5.413], [0.041, 1.027, 1.769], [4.335, 1.202, 10.356], [8.434, 9.306, 6.203], [9.079, 4.12, 6.747], [0.073, 6.292, 2.221], [10.118, 3.223, 0.619], [9.203, 2.442, 8.692], [3.122, 6.836, 7.918], [9.394, 11.104, 4.297], [4.152, 3.812, 10.634], [8.792, 10.846, 1.412], [2.266, 0.718, 3.286], [7.978, 1.462, 10.896], [5.048, 1.42, 3.821], [1.733, 1.801, 8.601], [6.867, 8.365, 0.491], [10.303, 0.818, 10.425], [6.912, 0.889, 8.432], [7.684, 3.785, 4.163], [0.879, 8.095, 9.863], [6.729, 4.496, 1.434], [8.414, 6.386, 1.812], [7.032, 5.21, 7.693], [3.902, 0.868, 7.834], [6.439, 10.151, 3.323], [9.874, 10.913, 8.148], [9.198, 7.586, 8.659], [0.328, 1.103, 6.163], [8.216, 2.13, 2.202], [3.968, 9.518, 9.983], [6.859, 3.667, 9.874], [0.586, 3.863, 6.918], [5.703, 6.741, 2.904], [4.768, 3.158, 8.137], [1.92, 8.784, 3.677], [2.908, 10.493, 5.911], [3.841, 1.862, 1.677], [8.469, 6.294, 5.204], [4.374, 4.173, 3.635], [6.542, 2.866, 6.228], [11.017, 9.194, 1.43], [0.991, 6.486, 5.477]], "Ta": [[7.646, 8.052, 9.711], [3.521, 2.469, 3.812], [9.494, 1.459, 0.953], [10.461, 2.819, 6.049], [4.307, 6.066, 4.34], [5.647, 1.501, 7.201], [9.899, 7.747, 1.901], [3.43, 2.518, 9.327], [8.223, 4.102, 8.742], [2.091, 0.644, 6.92], [6.418, 6.285, 1.14], [7.224, 9.901, 1.611], [8.579, 0.511, 9.319], [1.91, 1.677, 1.512], [1.951, 5.467, 7.214], [4.121, 10.65, 0.183], [10.859, 6.738, 9.831], [9.658, 10.749, 6.177], [7.437, 4.731, 5.734], [1.127, 7.129, 3.722]]}}, "run_times": ["melt and quench on the learned potential PET-MAD-S 1.6 (with VASP's single points, to correct its pressure), 6 runs (100 to 101 atoms): 6,439 to 9,355 s each on 4 vCPUs (AMD EPYC).", "r²SCAN+rVV10 relaxation in VASP, 6 runs (100 to 101 atoms): 760 to 5,413 s each on 16 vCPUs (AMD EPYC, Intel Xeon).", "r²SCAN response to a field in VASP, 4 runs (100 atoms): 2,301 to 4,001 s each on 16 vCPUs (AMD EPYC).", "r²SCAN+rVV10 force constants in VASP, 4 runs (100 atoms): 1,024 to 2,137 s each on 16 vCPUs (AMD EPYC).", "r²SCAN+rVV10 elastic constants in VASP, 6 runs (100 to 101 atoms): 1,182 to 2,863 s each on 16 vCPUs (AMD EPYC, Intel Xeon).", "HSE06 levels in VASP, 4 runs (100 atoms): 343 to 599 s each on 16 vCPUs (AMD EPYC, Intel Xeon).", "r²SCAN optical spectrum in VASP, 4 runs (100 atoms): 836 to 1,903 s each on 16 vCPUs (AMD EPYC, Intel Xeon)."]}